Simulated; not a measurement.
{"formula": "Nb15MoO40F", "space_group": "C2", "property": "spin–orbit splittings at the band edges", "method": {"name": "r²SCAN with spin–orbit coupling", "program": "dft", "known_error": "In our tests on 11 semiconductors with no atom heavier than tellurium, r²SCAN's split-off energies were typically 5% under the measured ones (in Carrier and Wei, arXiv:cond-mat/0403409), while its gaps are usually too narrow, and its spin splittings have had only one test against measurement (Sakano et al., arXiv:1205.3005)."}, "notes": ["The bands, and so the gap, were made self-consistent with spin–orbit coupling, with no atom moved.", "Coordinates of k are in the reciprocal axes of the conventional cell.", "The remaining notes are on the crystal's structure and ground state.", "The gap in r²SCAN is typically 20 to 30% too narrow, by our tests."], "structure": {"cell": {"a": 22.294, "b": 3.861, "c": 20.269, "beta": 114.35}, "sites": [["Nb", "2a", 0, 0, 0], ["Nb", "4c", 0.0051, 0.004, 0.2713], ["Nb", "4c", 0.0984, 0.5077, 0.6873], ["Nb", "4c", 0.13, 1.0041, 0.9217], ["Nb", "4c", 0.1355, 0.9523, 0.1935], ["Nb", "4c", 0.1403, 0.9916, 0.4652], ["Nb", "4c", 0.2288, 0.4969, 0.6109], ["Nb", "4c", 0.2349, 0.5021, 0.8834], ["Mo", "2b", 0, 0.2497, 0.5], ["O", "4c", 0.0117, 0.5027, 0.7174], ["O", "4c", 0.0187, 0.501, 0.5783], ["O", "4c", 0.0663, 1.0018, 0.8246], ["O", "4c", 0.0661, 0.9899, 0.0968], ["O", "4c", 0.0697, -0.0025, 0.2388], ["O", "4c", 0.0683, 1.005, 0.9628], ["O", "4c", 0.0708, 1.0021, 0.5128], ["O", "4c", 0.0711, 0.9989, 0.3762], ["O", "4c", 0.0733, 1.0035, 0.6859], ["O", "4c", 0.1376, 0.4866, 0.199], ["O", "4c", 0.1492, 0.5025, 0.9173], ["O", "4c", 0.1513, 0.4982, 0.4935], ["O", "4c", 0.1549, 0.502, 0.6414], ["O", "4c", 0.1578, 0.5026, 0.7801], ["O", "4c", 0.2043, 1.0021, 0.0218], ["O", "4c", 0.2063, -0.0043, 0.1589], ["O", "4c", 0.2079, 0.993, 0.2985], ["O", "4c", 0.2083, 1.001, 0.4354], ["O", "4c", 0.2112, 0.9984, 0.584], ["O", "4c", 0.2108, 1.0022, 0.8857], ["F", "2a", 0, 0.4992, 0]], "relaxed_in": "r²SCAN", "starting_structure": "a calculated one from the Materials Project"}, "values": {"r²SCAN_gap_without_the_coupling_eV": 2.35, "r²SCAN_gap_with_the_coupling_eV": 2.34, "valence_top_at": "near k = (0.04, 0.49, −0.5)", "conduction_bottom_at": "zone-boundary point k = (1, 0, −0.5)", "valence_spin_splitting_meV": 0, "conduction_spin_splitting_meV": 0, "conduction_spin_splitting_coefficient_α_eV_Å": "under 0.05"}, "ground_state": {"method": "r²SCAN", "program": "dft", "energy_above_hull_meV_per_atom": 16, "magnetic_order": "none"}, "notes_on_the_results": {"notes": ["Without the coupling, neither edge is a threefold level that lies clear of the other bands, so no split-off energy is given.", "Spins at the valence edge: the band's two branches lie within 1 meV of each other. The edge lies 0.144 Å⁻¹ from the zone-boundary point k = (0.5, 0.5, −0.5), where time reversal makes them meet, and 1.3 meV higher than the band there. That is more than the splitting, so the edge has been moved by something else, and no linear coefficient describes it.", "Spins at the conduction edge: the band's two branches lie within 1 meV of each other. Near the zone-boundary point k = (1, 0, −0.5) they have no splitting that is linear in k, or one with a coefficient under 0.05 eV Å. The fit gives about 0.014, which is too small to be resolved here."]}, "run_times": {"this_property": ["r²SCAN+SOC single point with band energies (57 atoms, 12 k-points, with a search for the band edges over many further k-points): 5.8 min on 16 vCPUs (AMD EPYC)."]}}